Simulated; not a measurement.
{"film": "amorphous In–Ga–Zn oxide (In:Ga:Zn = 1:1:2)", "defect": "a proton", "series": "Protons in whole cells of amorphous In–Ga–Zn oxides, from film to film", "method": "Plane-wave PAW DFT in our DFT code, at the one k-point (¼, ¼, ¼) and at the film's own fixed lattice. r²SCAN found the structures, with the middle of a smooth cutoff at 330 eV in the searches and then at 540 eV. HSE06, DD-PBE0 and HISS are single points at those structures, at 510 eV. DD-PBE0 has 1/ε∞ = 0.28 of exact exchange, by the film's calculated ε∞, and HISS is a double range-separated hybrid. An even number of electrons was relaxed without spin, and then tested for a lower magnetic state in r²SCAN, but not in the hybrids. \"HSE06, relaxed\" has each structure converged again in HSE06. The search alone was at the k-point (½, ½, ½). A site is named by the metals about its O in the perfect film. The proton was relaxed from three starts on every O, and from more on the lower ones, with no anneal of the film. The hydride was relaxed in holes throughout the cell, and again about the lowest. A minimum or a hop wasn't kept if its atoms that move over 0.5 Å are 20 or more, and form a chain across the cell, and so join their own images. A glass can relax for good when it's disturbed. So at low or limiting minima the defect was undone and the film relaxed, and any gain of over 0.05 eV was added back there, and at each minimum that is nearer to that film than to the first. That test can miss a gain, so a low site may still owe some of its depth to one. It can also find a gain that a form hadn't taken, which puts that form too high. At −1, H was also searched throughout the cell as a hydroxyl beside two electrons that metals trap, mostly by drawing two metals together as the O between them made way. That search was at (¼, ¼, ¼), and passed over any form whose undoing left the glass itself lower. Each such form has its own correction for images. It had no hops, so how fast it arises is unknown. The table's energies are r²SCAN single points at 540 eV on the search's structures. An O's lowest minimum may also be one that the search for hops came upon, and the low sites were searched hardest. The cell's lowest were relaxed again at 540 eV. A linear fit of ours, of the hybrids' energies to interatomic distances, then picked any further minima of charge +1 that a hybrid might put under the lowest, and up to three of those were converged too. One was passed over if it lay in another relaxed film, or if its own or a neighbour's undoing showed a gain in r²SCAN, or by that fit one of over half its depth in a hybrid. No value is the fit's. A formation energy has the Fermi level at the same method's conduction edge, with the atoms at rest, counts O from ½O₂ and H from ½H₂, and has Kumagai and Oba's correction for a charge's images, as the mean over the cell's converged structures at that charge. The level is the Fermi level at which the lowest forms that were found at the two charges tie, wherever they lie in the cell. It's counted from that edge, so one in the gap is negative. Lengths, charges and harmonic wavenumbers are r²SCAN's. In, Ga and Zn count as bonded to O within 2.65, 2.35 and 2.5 Å, and to H within 2.45, 2.2 and 2.25. A bond to O is broken or made if it passes that by 0.15 Å on both sides.", "film's_making": "The film is modelled by 8 cubic, periodic and stoichiometric cells of 162 atoms, with no surface and no hydrogen of their own. A learned potential cooled each from a melt, at 30 K/ps from 1,900 to 700 K, at no pressure. Most compositions were cooled more slowly, but those like this one then tend to crystallise. r²SCAN relaxed the cells to zero pressure, though a cube keeps a shear stress of about 1 GPa, and aged them: it put a vacancy (neutral, and +2) or a proton at each O, or a hydride beside each metal atom, relaxed, undid that and relaxed again, and kept any form that was over 0.04 eV lower with no O–O or metal–metal bond. A wider search can still find lower ones. A sputtered or ALD film isn't made so, and its structure may differ.", "known_errors": "In six cells of different compositions, r²SCAN's search for the proton went on with more starts at every O and about 70% more hops, which lowered the lowest site in one, by 0.06 eV. An anneal by a learned potential, of 32 ps at up to 900 K, then led to a deeper site in two, by 0.12 and 0.18 eV (9 and 15% of the long-range barrier), or in all six, by up to 0.5, if changes that span the cell count. None of those cells was of lowered density. Some of a site's depth in a hybrid may be a gain of the film's that r²SCAN lacks. The remaining tests were of defects at single sites in such films. Forms in five compositions were relaxed again in cells eight times as large, in r²SCAN at the lower cutoff and with no new search. Some bare vacancies then gave their electrons to the band, and fell by 0.4 to 1.5 eV (30% of r²SCAN's gap or more), so the small cell can hold forms that a film wouldn't. They were all three neutral ones whose filled level lay within 0.3 eV of the conduction edge, three of 13 from there to 0.7, and seven of nine at +1 within 0.6, but none of 13 deeper forms. With electrons kept at the defect, 39 levels moved by 0.05 eV (root mean square; 4% of that gap), and 81 formation energies by 0.06, but 20 others, in which more than five atoms move over 0.5 Å, by 0.18 (15%). At the same structures, 16 r²SCAN levels differed in VASP by 0.04 eV, and 40 formation energies by 0.07 (root mean squares; 3 and 5% of the gap). From each method's conduction edge, 29 levels lay on average 0.57 eV higher in r²SCAN than in the RPA with G₀W₀'s edge, and 0.40 higher in HSE06 (19 and 14% of G₀W₀'s gap). DD-PBE0's and HISS's differed from the RPA's by 2 and 5% of it (root mean squares), though their gaps are 17% wider. Those tests were made before the hydroxyl was searched at −1. With about twice the starts its energy stayed within 0.05 eV at 17 of 24 sites, fell at six, by up to 0.3 eV (about 25% of r²SCAN's gap), and rose at one, by 0.4. A site then also starts from the whole cell's other minima, which lowered about one in eight, by a median of 0.3 eV and up to 1.2. Others may be missed by as much. In cells eight times as large, 20 forms with two electrons trapped beside one H were relaxed again too. Five of the nine whose filled level lay over r²SCAN's conduction edge or within 0.3 eV of it gave them to the band, but none of 11 deeper ones. With their electrons kept, their levels moved by 0.05 eV (root mean square; 3% of r²SCAN's gap). With the hydroxyl, 13 r²SCAN levels differed in VASP by 0.02 eV (2% of the gap), and 11 lay on average 0.57 eV over the RPA's, HSE06's 0.36 over, DD-PBE0's 0.04 under and HISS's 0.06 over (19, 12, 1 and 2% of G₀W₀'s gap). The correction for images puts its whole charge at the H, which by a model of two point charges lowers its level by about 0.02 eV.", "lab_check": "We found no measured thermodynamic level or formation energy of this defect in an amorphous film, so those and their trends with composition are unchecked. r²SCAN and HSE06 make H a shallow donor in crystalline ZnO, In₂O₃ and β-Ga₂O₃, as H or muonium is observed to be, while DD-PBE0 and HISS put its (+1/−1) level 0.3 eV under β-Ga₂O₃'s conduction edge. In dense amorphous InGaZnO₄ each method makes the lowest H⁺ stabler than the lowest H⁻ up to the conduction edge, in all eight cells, and in HSE06 no neutral atom was stable at any of 58 sites, as measured carriers and muons imply. A hydroxyl beside two trapped electrons, which was searched after that check, is stabler than the cell's lowest H⁺ at the edge in one of them in DD-PBE0 and HISS, and in none in r²SCAN or HSE06. With no bar set, H⁻'s filled level there (at the 50 or so sites where it stood out from the valence band) was on average 27% shallower in HSE06 than a measured state that grows with H but may be OH's, and 3 to 6% deeper in HISS and DD-PBE0. Five of hydrogen's harmonic wavenumbers in crystalline ZnO and In₂O₃ were 5.3% from measured ones in r²SCAN (root mean square, with the stretches' anharmonicity taken out), which just misses our bar of 5%. HSE06's gap of amorphous InGaZnO₄ is 21% under measured ones, and DD-PBE0's and HISS's are 8 to 9% over.", "cell": {"name": "cell 2", "atoms": "In18 Ga18 Zn36 O90", "side_Å": 12.79, "film's_density_g/cm³": 5.67, "defects_per_cm³": "5e+20"}, "table_in_r²SCAN": {"columns": "the O and its metals; and at its lowest minimum, H's distances to that O and to the next in Å, the furthest move of an atom of the film in Å, and the energy. Energies are in eV, over the table's lowest.", "rows": ["72 InGa2 1.015 1.64 0.9 0.85", "73 InGaZn2 0.972 2.02 0.9 0.02", "74 InGaZn2 0.991 1.76 0.8 0.48", "75 GaZn2 1.020 1.64 0.6 0.66", "76 In2Zn2 0.974 2.28 1.5 0.25", "77 InGaZn2 1.044 1.47 0.7 0.86", "78 InZn3 1.017 1.64 0.7 1.10", "79 GaZn3 0.986 2.13 1.6 0.65", "80 In2Zn2 0.978 1.92 0.6 0.28", "81 InGa2Zn 0.979 2.05 1.1 1.21", "82 InGaZn 0.978 2.03 1.3 0.43", "83 In2Ga 0.998 1.80 0.6 0.60", "84 InGa2 0.984 1.95 0.5 1.05", "85 InGaZn2 0.971 2.23 0.8 0.46", "86 In2GaZn 1.050 1.49 1.3 0.60", "87 InGaZn2 1.002 1.57 0.6 0.01", "88 In2Ga 0.966 2.23 0.2 0.21", "89 GaZn3 0.972 2.02 0.8 0.98", "90 In2Zn 1.019 1.57 0.4 0.00", "91 InGaZn 0.991 1.78 0.4 0.00", "92 In2Zn2 0.981 1.89 0.6 0.72", "93 In2Ga 0.982 2.02 0.4 0.90", "94 In2Zn2 1.028 1.49 0.7 0.71", "95 InZn2 0.978 2.17 1.2 0.05", "97 GaZn2 0.968 2.61 0.2 0.81", "98 GaZn2 0.965 2.62 1.2 0.45", "99 In2Zn2 1.028 1.47 0.8 0.55", "100 InZn3 0.977 1.83 0.8 0.58", "101 InGaZn2 1.018 1.63 0.6 0.90", "102 InGaZn2 0.992 1.75 1.5 0.43", "103 InGaZn2 0.972 2.34 1.0 0.63", "104 In2Zn2 0.992 1.66 0.8 0.73", "105 Ga2Zn 0.976 2.60 0.2 1.03", "106 GaZn2 0.977 2.32 0.2 0.33", "107 In2GaZn 0.973 2.35 0.3 0.98", "108 In2Zn 0.966 2.52 1.4 0.08", "109 Zn4 0.972 2.19 0.3 0.88", "110 Ga2Zn 0.993 1.77 1.2 0.40", "111 In2Zn2 0.990 1.87 0.4 0.91", "112 InGaZn2 1.021 1.65 0.6 0.33", "113 In2Zn2 0.997 1.59 0.5 0.26", "114 InZn3 0.981 2.06 1.3 0.34", "115 InGaZn2 0.979 2.20 1.1 0.54", "116 In2Zn 0.986 1.82 1.1 0.16", "117 In2Zn2 1.000 1.80 1.7 0.37", "118 InGa2 0.969 2.67 0.2 0.61", "119 In3Zn 1.034 1.45 1.0 0.91", "120 InGaZn 0.978 1.97 1.1 0.14", "121 In2GaZn 1.022 1.62 0.8 0.76", "122 In3 0.973 2.25 0.2 0.77", "123 In2Zn2 0.971 2.20 0.5 0.15", "124 GaZn2 0.967 2.60 0.4 1.02", "125 Ga2Zn 0.973 2.00 0.4 0.40", "126 In3Zn 0.970 2.32 1.0 0.85", "127 GaZn2 1.005 1.73 0.7 0.53", "128 In2GaZn 0.977 2.13 0.8 0.36", "129 InZn3 0.975 2.15 0.7 0.63", "130 GaZn3 0.968 2.41 1.3 0.10", "132 In2Ga 1.017 1.52 1.1 1.10", "133 In2Zn2 1.057 1.40 0.7 0.74", "134 InZn3 0.976 2.13 0.7 0.27", "135 InGaZn 1.019 1.59 0.8 0.66", "136 InZn3 0.968 2.45 1.0 0.15", "137 GaZn2 0.970 2.69 0.2 0.77", "138 In3Zn 0.970 2.45 0.7 0.39", "139 InGaZn2 0.973 2.29 1.6 0.20", "140 InGaZn2 0.973 2.03 0.9 0.48", "141 InGaZn 0.968 2.20 0.9 0.03", "142 InGaZn 1.005 1.71 0.9 0.24", "143 In2Ga 0.994 1.93 0.5 0.94", "145 In3Ga 0.973 2.29 0.7 1.31", "146 Ga2Zn 0.990 2.03 0.3 0.78", "147 Ga2Zn 0.985 1.96 1.7 0.16", "148 Zn4 0.979 2.00 0.7 0.42", "149 InZn3 0.984 1.80 0.4 0.80", "150 Ga2Zn 0.973 2.43 0.2 1.33", "151 InGa2 0.984 2.21 0.6 1.63", "152 Zn4 0.982 2.08 0.7 0.62", "153 InGaZn2 0.995 1.80 0.5 0.89", "155 Zn3 0.969 2.40 1.5 0.12", "156 Zn3 0.966 2.36 0.2 0.34", "157 InGaZn 0.993 1.86 0.6 0.52", "158 Ga2Zn 0.981 2.01 0.4 0.93", "159 GaZn3 0.972 2.21 0.8 0.80", "160 GaZn2 1.016 1.53 1.0 0.91", "161 Ga3 1.014 1.65 0.7 1.12"], "mean_eV": 0.59, "standard_deviation_eV": 0.35, "mean_by_metals_eV": {"In2Zn": "0.08 at 3 sites", "InGaZn": "0.29 at 7 sites", "InGaZn2": "0.48 at 13 sites", "In2Zn2": "0.51 at 11 sites", "InZn3": "0.55 at 7 sites", "GaZn3": "0.63 at 4 sites", "Zn4": "0.64 at 3 sites", "In2GaZn": "0.67 at 4 sites", "GaZn2": "0.68 at 8 sites", "In3Zn": "0.72 at 3 sites", "Ga2Zn": "0.72 at 7 sites", "In2Ga": "0.75 at 5 sites", "InGa2": "1.03 at 4 sites"}}, "O_on_which_no_minimum_was_kept": {"In2Zn2": 1, "Ga2Zn2": 1, "InGa2": 1, "Ga2Zn": 1}, "cell's_gap_eV": {"r²SCAN": 1.35, "HSE06": 2.46, "DD-PBE0": 3.45, "HISS": 3.37, "HSE06, relaxed": 2.51}, "lowest_at_charge_+1": [{"site": "O 90 (In2Zn)", "its_metals_in_the_perfect_film_(and_how_many_O_each_has)": "Zn at 1.93 Å (4 O), In at 2.05 Å (5 O), In at 2.17 Å (5 O)", "hydrogen_is": "a hydroxyl", "hydrogen": [{"nearest_O_Å": 1.019, "next_O_Å": 1.58, "between_those_O_Å": 2.58, "nearest_O's_metals": "Zn at 2.13 Å (4 O), In at 2.17 Å (5 O), In at 2.39 Å (5 O)", "Bader_charge_e": 0.62}], "H's_wavenumbers_cm⁻¹": [2694, 1257, 1144], "film's_change": {"furthest_move": "O by 0.39 Å"}, "atoms_within_3.5_Å_xyz": "H 0.00 0.00 0.00; O 0.76 -0.06 0.67; O -1.35 -0.02 -0.82; In 0.84 2.05 1.14; Zn -0.13 -1.38 2.08; In 2.35 -1.07 -0.81; In -1.22 -2.17 -1.14; Zn -2.60 -0.27 0.83; O 0.72 -1.94 -1.84; O -0.53 -2.81 0.76; O 0.91 2.83 -0.88; O -1.21 2.82 0.80; Ga -2.24 0.88 -2.16; O -1.88 -0.82 2.60; O 2.01 0.87 -2.72", "formation_energy_eV": {"r²SCAN": -0.96, "HSE06": -0.76, "DD-PBE0": -0.35, "HISS": -0.4, "HSE06, relaxed": -0.73}}, {"site": "O 91 (InGaZn)", "its_metals_in_the_perfect_film_(and_how_many_O_each_has)": "Ga at 1.81 Å (4 O), Zn at 2.04 Å (4 O), In at 2.13 Å (5 O)", "hydrogen_is": "a hydroxyl", "hydrogen": [{"nearest_O_Å": 0.992, "next_O_Å": 1.78, "between_those_O_Å": 2.69, "nearest_O's_metals": "Ga at 1.88 Å (4 O), Zn at 2.20 Å (4 O), In at 2.39 Å (6 O)", "Bader_charge_e": 0.63}], "H's_wavenumbers_cm⁻¹": [3214, 998, 865], "film's_change": {"furthest_move": "In by 0.43 Å"}, "atoms_within_3.5_Å_xyz": "H 0.00 0.00 0.00; O -0.92 -0.18 -0.33; O 1.29 -0.21 1.21; Ga -1.80 0.81 -1.66; Zn -2.18 -0.46 1.45; O 1.13 -2.09 -1.25; In -0.76 -2.55 -0.55; In 1.35 1.82 1.67; Zn 0.41 -1.40 2.53; In 2.75 -1.15 -0.17; O 1.39 2.73 -0.32; O -0.70 2.68 1.36; O -0.07 -2.97 1.39; Ga -0.37 3.31 -0.35; O 2.44 0.80 -2.17; O -2.59 -2.10 0.62; O -1.77 2.61 -1.31; O -0.97 0.71 -3.28", "formation_energy_eV": {"r²SCAN": -0.95, "HSE06": -0.73, "DD-PBE0": -0.32, "HISS": -0.38, "HSE06, relaxed": -0.7}}, {"site": "O 87 (InGaZn2)", "its_metals_in_the_perfect_film_(and_how_many_O_each_has)": "Zn at 1.98 Å (4 O), Zn at 2.03 Å (5 O), In at 2.16 Å (5 O), Ga at 2.17 Å (6 O)", "hydrogen_is": "a hydroxyl", "hydrogen": [{"nearest_O_Å": 1.002, "next_O_Å": 1.57, "between_those_O_Å": 2.55, "nearest_O's_metals": "Zn at 2.01 Å (4 O), In at 2.22 Å (5 O), Zn at 2.40 Å (5 O)", "Bader_charge_e": 0.61}], "H's_wavenumbers_cm⁻¹": [2956, 1231, 1019], "film's_change": {"furthest_move": "Zn by 0.59 Å", "move_over_0.5_Å": "1 Zn and 1 O", "bonds_broken": "1 Ga–O and 1 Zn–O", "bonds_made": "1 Zn–O"}, "atoms_within_3.5_Å_xyz": "H 0.00 0.00 0.00; O 0.66 0.72 0.22; O -0.80 -1.17 -0.68; Zn 1.26 -0.03 1.98; Ga -0.43 -0.66 -2.43; In -0.37 2.40 -0.80; In 1.41 -2.30 -0.50; O 0.09 1.16 -2.51; Zn 2.05 0.65 -1.73; O 1.28 -1.93 1.56; Ga -2.44 -1.49 0.12; O 1.35 -1.20 -2.35; O -2.13 2.14 0.30; O -1.91 -1.92 1.83", "formation_energy_eV": {"r²SCAN": -0.95, "HSE06": -0.82, "DD-PBE0": -0.42, "HISS": -0.57, "HSE06, relaxed": -0.79}}, {"site": "O 73 (InGaZn2)", "its_metals_in_the_perfect_film_(and_how_many_O_each_has)": "Zn at 1.92 Å (5 O), Ga at 2.06 Å (6 O), Zn at 2.08 Å (4 O), In at 2.12 Å (6 O)", "hydrogen_is": "a hydroxyl", "hydrogen": [{"nearest_O_Å": 0.972, "next_O_Å": 2.02, "between_those_O_Å": 2.89, "nearest_O's_metals": "Zn at 1.96 Å (4 O), In at 2.17 Å (6 O)", "Bader_charge_e": 0.59}], "H's_wavenumbers_cm⁻¹": [3622, 956, 638], "film's_change": {"furthest_move": "Zn by 0.86 Å", "move_over_0.5_Å": "1 Zn and 1 O", "bonds_broken": "2 Zn–O", "bonds_made": "2 Zn–O"}, "atoms_within_3.5_Å_xyz": "H 0.00 0.00 0.00; O -0.95 -0.12 -0.15; O 1.89 -0.45 -0.54; Zn -0.75 -1.37 -1.65; In -2.08 0.69 1.51; O 0.36 -2.76 -0.52; Zn 2.16 -1.41 1.21; O 1.55 0.34 2.47; O -0.65 2.39 1.59; Ga 2.57 1.20 -0.81; Ga -2.11 1.30 -1.75; Ga -0.07 3.16 -0.03; O -1.09 0.20 -2.97; O 1.73 2.69 -0.17; O -0.77 2.67 -1.63; O -2.96 1.72 -0.13; O 0.94 -2.30 2.39; O -1.28 -0.31 3.19", "formation_energy_eV": {"r²SCAN": -0.93, "HSE06": -0.69, "DD-PBE0": -0.28, "HISS": -0.33, "HSE06, relaxed": -0.66}}], "lowest_H⁻_at_charge_−1,_from_165_starts": [{"hydrogen_is": "H on metal", "hydrogen": [{"nearest_O_Å": 2.53, "its_metals": "Zn at 1.64 Å (3 O), Zn at 1.68 Å (3 O)", "Bader_charge_e": -0.45}], "H's_wavenumbers_cm⁻¹": [1719, 1028, 462], "film's_change": {"furthest_move": "Zn by 0.62 Å", "move_over_0.5_Å": "2 Zn", "bonds_broken": "2 Zn–O"}, "atoms_within_3.5_Å_xyz": "H 0.00 0.00 0.00; Zn 0.50 -1.54 -0.23; Zn -1.17 0.79 -0.92; O 2.34 -0.95 -0.14; O -0.96 2.41 0.27; In 2.29 0.68 1.20; O -2.47 -0.55 -0.94; O 0.79 0.79 2.57; Zn -0.84 1.87 2.10; O 2.29 1.74 -0.68; O 0.43 -2.58 1.49; Zn 0.69 2.70 -1.24; O -0.54 -2.74 -1.29; O -0.63 1.89 -2.46; Zn 2.92 0.02 -1.79", "formation_energy_eV": {"r²SCAN": 0.49, "HSE06": 0.29, "DD-PBE0": -0.15, "HISS": -0.2, "HSE06, relaxed": 0.26}}, {"hydrogen_is": "H on metal", "hydrogen": [{"nearest_O_Å": 2.711, "its_metals": "Zn at 1.67 Å (3 O), In at 1.88 Å (4 O)", "Bader_charge_e": -0.44}], "H's_wavenumbers_cm⁻¹": [1593, 901, 661], "film's_change": {"furthest_move": "O by 1.10 Å", "move_over_0.5_Å": "1 O and 1 Zn", "bonds_broken": "2 In–O and 2 Zn–O", "bonds_made": "1 In–O and 1 Zn–O"}, "atoms_within_3.5_Å_xyz": "H 0.00 0.00 0.00; Zn -0.54 -1.31 -0.89; In 0.57 -0.01 1.79; Zn 2.46 -0.72 -0.71; O 2.46 -0.29 1.10; O -2.08 -1.77 0.10; O 1.07 -1.79 -1.79; O -0.02 2.61 -0.93; Ga -0.84 2.66 0.71; O 0.12 2.01 2.14; O -1.44 -0.23 2.66; O -2.43 1.71 0.57; O 2.44 0.91 -1.82; O -1.80 -1.22 -2.42; Zn 1.90 2.67 -1.04; In -3.13 -0.41 1.42", "formation_energy_eV": {"r²SCAN": 0.9, "HSE06": 0.66, "DD-PBE0": 0.2, "HISS": 0.12, "HSE06, relaxed": 0.63}}], "level_(+1/−1)_with_H⁻_alone_at_−1,_from_the_conduction_edge_eV": {"r²SCAN": 0.72, "HSE06": 0.55, "DD-PBE0": 0.14, "HISS": 0.18, "HSE06, relaxed": 0.53}, "methods_agree_on_its_sign": true, "lowest_hydroxyls_beside_two_trapped_electrons_at_charge_−1,_from_400_starts": [{"hydrogen_is": "a hydroxyl", "hydrogen": [{"nearest_O_Å": 0.995, "next_O_Å": 1.71, "between_those_O_Å": 2.63, "nearest_O's_metals": "Ga at 1.88 Å (4 O), Zn at 2.13 Å (4 O), In at 2.45 Å (3 O)", "Bader_charge_e": 0.63}], "trapped_electrons": {"of_the_highest_filled_level": "In with 3 O has 19% (and gains 0.82 e), Zn with 3 O has 14% (and gains 0.30 e)", "closest_of_those_metals": "In–Zn at 2.52 Å, against 3.38 in the perfect film"}, "H's_wavenumbers_cm⁻¹": [3116, 1000, 883], "film's_change": {"furthest_move": "O by 1.57 Å", "move_over_0.5_Å": "8 O, 5 Zn and 1 In", "bonds_broken": "2 In–O, 1 Ga–O and 7 Zn–O", "bonds_made": "4 In–O and 5 Zn–O"}, "atoms_within_3.5_Å_xyz": "H 0.00 0.00 0.00; O -0.95 -0.10 -0.29; O 1.28 -0.34 1.09; In 1.21 1.70 1.53; Ga -1.82 0.84 -1.66; O 1.06 2.37 -0.54; Zn -2.25 -0.56 1.34; In -0.84 -2.48 -0.83; Zn 0.32 -1.44 2.40; In 2.91 -1.19 -0.27; O -0.79 2.72 1.40; O 2.45 0.40 -1.96; O -0.10 -2.95 1.14; Ga -0.49 3.30 -0.35; O -2.60 -2.14 0.31; O -0.98 0.69 -3.26", "formation_energy_eV": {"r²SCAN": -0.36, "HSE06": -0.56, "DD-PBE0": -0.97, "HISS": -0.88, "HSE06, relaxed": -0.57}, "notes": ["The film doesn't go back once this form is undone, but in r²SCAN stays 0.28 eV over where it began, which could hide a gain of its own."]}], "that_level_with_the_lower_of_H⁻_and_a_hydroxyl_beside_two_trapped_electrons_eV": {"r²SCAN": 0.3, "HSE06": 0.13, "DD-PBE0": -0.27, "HISS": -0.16, "HSE06, relaxed": 0.11}, "methods_agree_on_that_one's_sign": false, "notes": ["The defect was undone at 41 minima of charge +1, and the film gained under 0.05 eV at each."], "run_times": ["rough r²SCAN relaxations of a search, in our DFT code, 179 runs (162 to 163 atoms): 119 to 2,260 s each on 4 vCPUs (AMD EPYC, Intel Xeon).", "r²SCAN single points at the search's sites, with the search for lower states, in our DFT code, 4 runs (163 atoms): 59 to 97 s each on one H200.", "r²SCAN single points at the search's sites, with the search for lower states, in our DFT code (163 atoms): 11 s on one H100.", "r²SCAN relaxation and single point, in our DFT code, 11 runs (163 atoms): 12 to 22 s each on one H200.", "single points in HSE06, DD-PBE0, HISS, with the search for lower states, in our DFT code, 24 runs (162 to 163 atoms): 37 to 71 s each on one H200.", "HSE06 relaxation and single point, in our DFT code, 12 runs (162 to 163 atoms): 19 to 29 s each on one H200.", "r²SCAN relaxation and single point, in our DFT code, 3 runs (162 to 163 atoms): 222 to 752 s each on 8 vCPUs (AMD EPYC, Intel Xeon).", "rough r²SCAN relaxations of a search, in our DFT code (162 atoms): 45 s on 8 vCPUs (AMD EPYC).", "single points in r²SCAN, HSE06, DD-PBE0, HISS, with the search for lower states, in our DFT code (162 atoms): 120 s on one H200.", "single points in HSE06, with the search for lower states, in our DFT code (162 atoms): 39 s on one H200.", "the whole cell's rough r²SCAN force constants, by finite differences, in our DFT code, 21 runs (163 atoms): 111 to 182 s each on one H200.", "r²SCAN saddle search and single point, in our DFT code, 12 runs (163 atoms): 13 to 26 s each on one H200.", "HSE06 saddle search and single point, in our DFT code, 12 runs (163 atoms): 26 to 34 s each on one H200.", "the molecule H₂ in each method, in our DFT code (2 atoms): 43 s on one H200.", "r²SCAN force constants by finite differences, in our DFT code, 11 runs (163 atoms): 10 to 20 s each on one H200.", "single points in HSE06, DD-PBE0, HISS, with the search for lower states, in our DFT code (163 atoms): 66 s on one H100.", "HSE06 relaxation and single point, in our DFT code (163 atoms): 26 s on one H100.", "r²SCAN force constants by finite differences, in our DFT code (163 atoms): 277 s on 8 vCPUs (AMD EPYC)."]}